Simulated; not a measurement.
{"formula": "Ba2Ir2Ga2B", "space_group": "C2/m", "property": "Bader charges", "method": {"name": "r²SCAN, with Bader's analysis of the density", "program": "our DFT code", "known_error": "In our tests on over 100 crystals, our DFT code's and VASP's mean charges of an element differed by 0.01 e in the median, and by about 0.3 e at most, in perchlorates, where our DFT code's match a calculation with all the electrons."}, "notes": ["A Bader charge is not an oxidation state: in a salt it's usually smaller, and in an alloy it also counts how the atoms share the space.", "Our own script averages the atoms' charges, and gives any maximum of the density on a bond between two like atoms of a non-metal or metalloid to those atoms.", "Electrons between the atoms, as in an electride, count as an atom's unless the density has a maximum there.", "The values leave out spin–orbit coupling."], "structure": {"cell": {"a": 11.987, "b": 4.466, "c": 8.032, "beta": 128.92}, "sites": [["Ba", "4i", 0.4357, 0, 0.6821], ["Ir", "4i", 0.1894, 0, 0.0793], ["Ga", "4i", 0.2033, 0, 0.7803], ["B", "2a", 0, 0, 0]], "relaxed_in": "r²SCAN", "starting_structure": "a calculated one from the Alexandria database"}, "values": {"mean_charges_e": {"Ba": 1.29, "Ir": -1.38, "Ga": -0.05, "B": 0.26}, "mean_basin_volumes_Å3": {"Ba": 27.8, "Ir": 27.8, "Ga": 22.5, "B": 11.1}}, "ground_state": {"method": "r²SCAN", "program": "our DFT code", "energy_above_hull_meV_per_atom": 0, "magnetic_order": "none"}, "run_times": {"this_property": ["Our DFT code, r²SCAN single point with Bader charges (7 atoms, 576 k-points): 12 s on 16 vCPUs (AMD EPYC)."]}}